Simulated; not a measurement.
{"formula": "Cu2MgMnS4", "space_group": "I-42m", "property": "magnetocrystalline anisotropy and orbital moments", "method": {"name": "r²SCAN with spin–orbit coupling, in the projected form, by second variation, summed by tetrahedra", "program": "dft", "known_error": "On 20 ferromagnetic metals in our tests, given their measured structures and orders, it had the measured easy direction for 16 and the anisotropy constant within a factor of two for 10, but another order can reverse its sign. r²SCAN has no unique form for spins that can tilt. On 60 random magnets with small cells, in the DFT code but with smearing, older PAW data and coarser k-meshes, the spin–orbit part in its multicollinear form, which we trust less, differed from the projected form's by a median of 21%, and had the other sign for 6. In the projected form, second variation came within 10% of self-consistent runs for 56 of the 58 of those that had both."}, "notes": ["The anisotropy field is 2K/M, the magnetic hardness is √(K/μ₀M²), and the bound on the energy product is for a coercivity as large as that field.", "The anisotropy is for 0 K, and includes the dipolar energy. We haven't tested the orbital moments against measurements.", "The remaining notes are on the crystal's structure and ground state.", "Without a U, r²SCAN can turn an insulating sulfide or selenide with moments into a metal, as r²SCAN did GaV₄S₈ in our tests, though most such metals had no gap in HSE06 either.", "r²SCAN can give a metal moments that are too large, or that the real one lacks, and can choose the wrong order."], "caution": "The crystal's structure or ground state is in some doubt; see the notes after the results.", "values": {"anisotropy_constant_MJ_per_m3": 0.082, "anisotropy_energy_meV_per_magnetic_atom": 0.079, "easy_axis": "c", "direction_is_clear_of_the_k_point_error": true, "anisotropy_field_T": 0.9, "magnetic_hardness_parameter": 1.41, "bound_on_the_energy_product_kJ_per_m3": 10, "spin_magnetisation_T": 0.23, "orbital_moments_μB": {"spins along c": {"Cu": 0.031, "Mn": -0.002, "S": -0.002}, "spins along a": {"Cu": 0.031, "Mn": 0.003, "S": -0.002}}}, "structure": {"cell": {"a": 5.401, "c": 10.584}, "sites": [["Cu", "4d", 0, 0.5, 0.25], ["Mg", "2a", 0, 0, 0], ["Mn", "2b", 0, 0, 0.5], ["S", "8i", 0.2377, 0.2377, 0.3672]], "relaxed_in": "r²SCAN", "starting_structure": "a calculated one from the Alexandria database"}, "ground_state": {"method": "r²SCAN", "program": "dft", "energy_above_hull_meV_per_atom": 58, "magnetic_order": "ferrimagnetic"}, "notes_on_the_results": {"notes": ["Spin–orbit coupling is added to the collinear state by second variation. In r²SCAN the spin moments within atomic spheres are Cu −0.28, Mn 3.63, S −0.10 μB.", "The easy axis is c. Spins at right angles to it, along a, cost 0.079 meV per magnetic atom more, so K = 0.082 MJ/m³, to within about 0.036 from the k-points and how they are summed.", "In meV per magnetic atom, the energy along a less that along c is made of +0.048 from spin–orbit coupling in second variation with smearing, +0.037 from removing the smearing and −0.007 from the dipolar fields between the atoms (without a sample's shape). Half the change in each element's spin–orbit energy is Cu +0.054, Mg +0.001, Mn +0.052, S −0.059. That splits what two elements cause together equally between them, and would add up to the first part if second order were exact. The shares leave out what removing the smearing adds, so they are at best a rough guide to which element causes the anisotropy.", "Orbital moments are means over a site's atoms, projected on orthogonalised (Löwdin) atomic orbitals, in second variation, and positive where parallel to the atom's spin.", "The dipolar part is summed over the spin density of the run without spin–orbit coupling. It leaves out each atom's field on itself, taking an atom to be all the points that lie nearest to it. With touching spheres as the atoms, it would be −0.008 meV per magnetic atom, in place of −0.007.", "In its projected form, r²SCAN sees the spin density only along the direction that is being tested, so a tilt of the spins away from that direction has no exchange field.", "The finest k-mesh has 1,960 points. The directions' energies are summed on it by tetrahedra, which have no smearing but converge more slowly with the k-mesh. The density, the spin and orbital moments and the elements' shares have a Gaussian smearing of 0.1 eV. The PAW data and the cutoff, of 528 eV, are the defaults of the DFT code.", "The remaining notes are on the crystal's structure and ground state.", "The Mn ions lie on a symmetry axis and, by a rough count from the net moment, may have their d level partly filled. Uniform strains that split it led to no clearly lower state, but no run started from a Jahn–Teller distortion that alternates from ion to ion. So r²SCAN could have missed a gap that needs such a distortion, or an order of the orbitals or charges."]}, "run_times": {"this_property": ["r²SCAN single point (8 atoms, 245 k-points, spin-polarised): 45 s on 4 vCPUs (Intel Xeon).", "NumPy and SciPy, dipolar sum over the spin density: 8 s on 4 vCPUs (Intel Xeon).", "r²SCAN single point with force-theorem magnetic anisotropy, continued from the converged state (8 atoms, 245 k-points, 1,960-point k-mesh for the non-self-consistent bands, spin-polarised): 5.5 min on 4 vCPUs (Intel Xeon).", "Together these used 25 vCPU-minutes."]}}